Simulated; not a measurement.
{"formula": "ZnAs2", "space_group": "I4_122", "property": "effective masses", "method": {"name": "r²SCAN without spin–orbit coupling or phonons, as the bare bands' conductivity masses, averaged over each edge's carriers at 300 K", "program": "The DFT code and BoltzTraP2 26.3.1", "known_error": "In our tests against HSE06 with spin–orbit coupling, r²SCAN's mean masses were 8% off for the electrons of 12 semiconductors and 13% off for the holes of nine, which were mostly too light."}, "notes": ["A carrier's mass is the harmonic mean over directions.", "The distance to the next band is the least at one k-point, among the states within 0.1 eV of the edge.", "Coordinates of k are in the reciprocal axes of the conventional cell."], "structure": {"cell": {"a": 7.655, "c": 4.396}, "sites": [["Zn", "4a", 0, 0, 0], ["As", "8f", 0.4504, 0.25, 0.125]], "relaxed_in": "r²SCAN", "starting_structure": "a calculated one from the Alexandria database"}, "values": {"electron_mass_mₑ": 0.19, "electron_masses_by_direction_mₑ": {"in the ab plane": 0.34, "along c": 0.11}, "electron_density_of_states_mass_mₑ": 0.24, "effective_density_of_conduction_states_at_300_K_per_cm3": 3e+18, "conduction_bottom_at": "Γ", "distance_to_the_next_conduction_band_eV": 1.82, "hole_mass_mₑ": 0.29, "hole_masses_by_direction_mₑ": {"in the ab plane": 0.41, "along c": 0.18}, "hole_density_of_states_mass_mₑ": 0.28, "effective_density_of_valence_states_at_300_K_per_cm3": 3.8e+18, "valence_top_at": "zone-boundary point k = (1, 0, 0)", "distance_to_the_next_valence_band_eV": 0.33}, "measured": ["Measured on ZnAs2 (monoclinic, P21/c): electron mass 0.35 m_e.", "Measured on ZnAs2 (monoclinic, P21/c): hole mass 2.45 m_e.", "Measured on ZnAs2 (P21/c): hole mass 0.89 m_e (analysis of exciton-polariton optical spectra)."], "ground_state": {"method": "r²SCAN", "program": "dft", "energy_above_hull_meV_per_atom": 82, "magnetic_order": "none"}, "notes_on_the_results": {"notes": ["The remaining notes are on the crystal's structure and ground state.", "The crystal lies 82 meV per atom above another structure of this formula, a measured one (COD 2106677) in space group P2_1/c.", "At its size, the gap in r²SCAN is typically 20 to 40% too narrow, by our tests, and can be under half the real one."]}, "run_times": {"this_property": ["r²SCAN single point with band energies, 4 runs (6 atoms, 160 k-points): from 12 s (bands at 51 k-points) to 27 s (bands at 252 k-points) on 4 vCPUs (AMD EPYC), summing to 88 s.", "r²SCAN single point with band energies, 2 runs (6 atoms, 160 k-points, bands at 320 k-points): 9 s each on 16 vCPUs (AMD EPYC).", "BoltzTraP2, band interpolation and Boltzmann transport (6 atoms, 3 bands, 668 irreducible k-points): 21 s on 4 vCPUs (Intel Xeon).", "Together these used 12 vCPU-minutes."]}}